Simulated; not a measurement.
{"formula": "Gd4SiCl6", "space_group": "Pbam", "property": "electric field gradients and quadrupole couplings", "method": {"name": "r²SCAN+rVV10", "program": "dft", "known_error": "In our tests on 74 crystals, none a known magnet or with a U, 83 quadrupole couplings lay typically 10% from the measured ones, but small ones can be far off, and in four salts with nearly degenerate d orbitals Fe's Mössbauer splittings were mostly 1.6 to 3 times too large."}, "notes": ["The gradients are for atoms at rest. Vzz is the tensor's principal value of largest size. A coupling is the size of eQVzz/h, for the isotope's tabulated quadrupole moment Q (Stone, IAEA, INDC(NDS)-0833, 2021). A site's number counts its element's sites in the structure's order.", "Spin–orbit coupling is left out, which can move the gradients at and beside Gd. In our tests it moved some heavy elements' by next to nothing, and Bi's in Bi₂Se₃ by over half.", "The gradient at Gd1 and Gd2 is less sure than the known error says: in our tests on three metals, Gd's was 0.4 to 1.6 times the measured one.", "The gradients are those of the magnetic state, whose order, uneven filling of the orbitals or slight distortion can give a site a gradient or an asymmetry that the structure's symmetry forbids. Where it makes a site's atoms differ, the largest is given. An NQR line leaves out the hyperfine field of that order, which would split it.", "The remaining notes are on the crystal's structure and ground state.", "Without a U, r²SCAN+rVV10 can turn an insulating oxide or halide with moments into a metal."], "caution": "Some of these results are doubtful; see the notes after them.", "values": {"sites": {"Gd1": {"Vzz_1e21_V_per_m2": -12.5, "asymmetry": 0.26, "isotope": "155Gd", "quadrupole_coupling_size_MHz": 383, "highest_NQR_line_MHz": 194}, "Gd2": {"Vzz_1e21_V_per_m2": 13.3, "asymmetry": 0.33, "isotope": "155Gd", "quadrupole_coupling_size_MHz": 407, "highest_NQR_line_MHz": 207}, "Si": {"Vzz_1e21_V_per_m2": -0.75, "asymmetry": 0.74}, "Cl1": {"Vzz_1e21_V_per_m2": -4.26, "asymmetry": 0.66, "Vzz_axis": "at 78° to its shortest bond (to Gd)", "isotope": "35Cl", "quadrupole_coupling_size_MHz": 8.42, "highest_NQR_line_MHz": 4.5}, "Cl2": {"Vzz_1e21_V_per_m2": -1.72, "asymmetry": 0.06, "Vzz_axis": "along b", "isotope": "35Cl", "quadrupole_coupling_size_MHz": 3.4, "highest_NQR_line_MHz": 1.7}, "Cl3": {"Vzz_1e21_V_per_m2": -1.73, "asymmetry": 0.11, "Vzz_axis": "at 68° to its shortest bond (to Gd)", "isotope": "35Cl", "quadrupole_coupling_size_MHz": 3.41, "highest_NQR_line_MHz": 1.71}}}, "structure": {"cell": {"a": 12.684, "b": 13.455, "c": 3.986}, "sites": [["Gd", "4g", 0.1158, 0.1697, 0], ["Gd", "4h", 0.1288, 0.9218, 0.5], ["Si", "2a", 0, 0, 0], ["Cl", "4g", 0.2341, 0.3467, 0], ["Cl", "4h", -0.0053, 0.2562, 0.5], ["Cl", "4h", 0.2497, 0.1016, 0.5]], "relaxed_in": "r²SCAN+rVV10", "starting_structure": "a guess, made by putting other elements into another crystal's structure, and relaxing or resizing it with learned potentials"}, "ground_state": {"method": "r²SCAN+rVV10", "program": "dft", "energy_above_hull_meV_per_atom": 12, "magnetic_order": "antiferromagnetic"}, "notes_on_the_results": {"notes": ["By Löwdin's projections, Cl1's p orbital along the axis of Vzz holds 1.88 electrons, and the two across it 1.79 each on average; Cl2's p orbital along the axis of Vzz holds 1.82 electrons, and the two across it 1.79 each on average; Cl3's p orbital along the axis of Vzz holds 1.82 electrons, and the two across it 1.79 each on average. These counts move charge from anions to cations, so they compare only between sites with like neighbours, and to about 0.03 electron. In our tests an imbalance of under 0.2 electron followed the gradient poorly.", "At Gd1, Gd2 and Si, a coarser mesh of k-points may change the gradient by up to a quarter, or by 0.04 × 10²¹ V/m² where it is small.", "The remaining notes are on the crystal's structure and ground state.", "In its magnetic order, a distortion shifts atoms by up to 0.02 Å, which is averaged out in the structure that is given.", "r²SCAN+rVV10 can choose the wrong magnetic order in a metal."]}, "run_times": {"this_property": ["r²SCAN+rVV10 single point with electric field gradients, 2 runs (44 atoms, spin-polarised): 5.3 min (54 k-points) and 13 min (84 k-points) on 16 vCPUs (Intel Xeon).", "r²SCAN+rVV10 single point (44 atoms, 72 k-points, spin-polarised): 9.7 min on 16 vCPUs (Intel Xeon).", "Together these used 7.4 vCPU-hours."]}}